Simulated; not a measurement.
{"formula": "Cu2CdGeTe2Se2", "space_group": "C2", "property": "self-trapping of a carrier as a small polaron", "of": {"carrier": "electron"}, "method": {"name": "r²SCAN+rVV10 supercell at one k-point, searched from several distortions in PBEsol, with the carrier's self-interaction avoided by taking its energy from an orbital of the distorted, neutral cell and its forces from a run with a twentieth of it", "program": "VASP 6.6.1, with our DFT code for the permittivities", "known_error": "In 34 cases in oxides and halides, of which only three were free holes, it agreed with measurement on whether a carrier traps itself."}, "notes": ["A starting distortion around a single atom was calculated for Ge and Cu, and for no other element.", "Only a few of the crystal's bonds and sites were distorted, so a trap elsewhere isn't ruled out.", "The values leave out spin–orbit coupling.", "The remaining notes are on the crystal's structure and ground state.", "The ground state's two gaps alone don't show whether spin–orbit coupling has inverted the bands.", "r²SCAN+rVV10 puts Cu's and Ag's filled d levels too high, so such a compound's gap is typically 0.6 to 1.1 eV too narrow, and can close."], "values": {"trapping_energy_eV": 0.0}, "structure": {"cell": {"a": 12.835, "b": 5.953, "c": 5.943, "beta": 116.65}, "sites": [["Cu", "4c", 0.2498, 0, 0.2764], ["Cd", "2a", 0, 0.4912, 0], ["Ge", "2b", 0, 0.0285, 0.5], ["Te", "4c", 0.1401, 0.7749, 0.8708], ["Se", "4c", 0.1336, 0.2421, 0.3976]], "relaxed_in": "r²SCAN+rVV10", "starting_structure": "a calculated one from the Open Quantum Materials Database"}, "ground_state": {"method": "r²SCAN+rVV10", "program": "our DFT code", "energy_above_hull_meV_per_atom": 21, "magnetic_order": "none"}, "notes_on_the_results": {"notes": ["The supercell has 48 atoms, and its images lie 11.0 Å apart. In that cell, at one mean-value k-point, away from Γ, VASP relaxed two starting distortions with PBEsol, in which none bound the electron, and then the likeliest of them with r²SCAN+rVV10. In r²SCAN+rVV10, at that k-point, the undistorted cell's lowest empty orbital is 32% on Te, 28% on Se, 25% on Ge and 10% on Cu, counting only what lies within spheres about the atoms, which would miss much of it if it is s-like.", "No self-trapped electron was found. From the likeliest starting structure it spread too far to count as localised in both functionals, even when the forces that it exerts on the atoms were artificially increased. So the trapping energy is given as 0. A large polaron, wider than the cell, isn't ruled out."]}, "run_times": {"this_property": ["Our DFT code, r²SCAN single point, 2 runs (8 atoms): 12 s (48 k-points) and 20 s (200 k-points) on 4 vCPUs (AMD EPYC).", "Our DFT code, r²SCAN single point with band energies (8 atoms, 135 k-points, bands at 179 k-points): 12 s on 16 vCPUs (Intel Xeon).", "Our DFT code, r²SCAN single point with band energies (8 atoms, 135 k-points, bands at 5 k-points): 14 s on 4 vCPUs (AMD EPYC).", "Our DFT code, r²SCAN DFPT permittivity and Born charges with their ground state (8 atoms, 42 k-points): 3.2 min on 16 vCPUs (AMD EPYC).", "Our DFT code, r²SCAN DFPT Γ-point phonons with their ground state (8 atoms, 42 k-points): 15 min on 16 vCPUs (AMD EPYC)."]}}